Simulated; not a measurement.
{"formula": "TaN", "space_group": "Fm-3m", "property": "relaxed structure and ground state", "method": {"name": "SCAN", "program": "VASP 6.6.1", "in_general": "The crystal is relaxed with density functional theory in VASP, a plane-wave PAW code, using SCAN, a meta-GGA functional, with spin. DFT starts from a learned potential's guess (PET-MAD or PET-OMat) where that lies near the starting structure, and from the starting structure too where the guess goes far. A few collinear magnetic orders are tried wherever a moment survives, and the relaxation keeps the starting symmetry unless such an order lowers it. All this is at 0 K, for perfectly ordered crystals, without zero-point energy, spin–orbit coupling, a Hubbard U or long-range dispersion forces. VASP gives the energies, forces and stresses, and our own optimiser moves the atoms and the cell, with the stress corrected for the finite cutoff."}, "values": {"volume_Å3_per_atom": 10.49, "density_g_per_cm3": 15.43, "formation_energy_eV_per_atom": -0.897, "band_gap_eV": 0.0, "magnetic_order": "none"}, "structure": {"cell": {"a": 4.378}, "sites": [["Ta", "4a", 0, 0, 0], ["N", "4b", 0.5, 0.5, 0.5]], "relaxed_in": "SCAN", "starting_structure": "a calculated one from the Materials Project", "before_relaxation": {"space_group": "Fm-3m", "cell": {"a": 4.423}, "sites": [["Ta", "4a", 0, 0, 0], ["N", "4b", 0.5, 0.5, 0.5]]}}, "notes_on_the_results": {"notes": ["Relaxed TaN: space group Fm-3m, 2 atoms in the primitive cell, 10.49 Å³ per atom, 15.43 g/cm³", "Neighbours: Ta has 6 N at 2.19 Å and 12 Ta at 3.10 Å [TaN₆ octahedron]. N has 6 Ta at 2.19 Å.", "Formation energy: −0.897 eV per atom, from bcc Ta (space group Im-3m) and N₂ molecules.", "Magnetism: no moments. No lower state came from starting with parallel spins.", "Band gap (SCAN): none, so it is a metal. The density of states at the Fermi level, averaged over about 0.1 eV, is 0.35 per eV per atom."]}, "run_times": {"this_calculation": ["VASP, SCAN single point, 3 runs (2 atoms, light settings): from 40 s (12×12×12 k-mesh) to 87 s (12×12×12 k-mesh, spin-polarised) on 4 vCPUs (AMD EPYC), summing to 2.9 min.", "The learned potential PET-OMat, finite-difference Hessian to precondition DFT's relaxation, 2 runs (2 atoms): 7 to 9 s each on 4 vCPUs (AMD EPYC).", "VASP, SCAN relaxation, 2 runs (2 atoms, 3 steps): 2.3 min (13×13×13 k-mesh) and 4.0 min (17×17×17 k-mesh) on 4 vCPUs (AMD EPYC).", "VASP, SCAN single point with band energies (2 atoms, 13×13×13 k-mesh, bands at 177 k-points): 2.6 min on 4 vCPUs (AMD EPYC).", "Together these used 48 vCPU-minutes."]}}